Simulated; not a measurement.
{"formula": "Nb7Co6", "space_group": "R-3m", "property": "Bader charges", "method": {"name": "r²SCAN, with Bader's analysis of the density", "program": "our DFT code", "known_error": "In our tests on over 100 crystals, our DFT code's and VASP's mean charges of an element differed by 0.01 e in the median, and by about 0.3 e at most, in perchlorates, where our DFT code's match a calculation with all the electrons."}, "notes": ["Sites are numbered by element in the order of the structure's list, and are given only where an element's atoms differ by 0.05 e or more.", "A range is over the atoms of one site, which the magnetic order or its distortion makes unlike.", "A Bader charge is not an oxidation state: in a salt it's usually smaller, and in an alloy it also counts how the atoms share the space.", "Our own script averages the atoms' charges, and gives any maximum of the density on a bond between two like atoms of a non-metal or metalloid to those atoms.", "Electrons between the atoms, as in an electride, count as an atom's unless the density has a maximum there.", "The remaining notes are on the crystal's structure and ground state.", "r²SCAN puts the magnetic metals Cr, Fe and Co too low in energy beside many of their compounds, so one that has been made can seem unstable, most of all where that element is among its competing phases.", "r²SCAN can give a metal moments that are too large, or that the real one lacks, and can choose the wrong order."], "caution": "The crystal's structure or ground state is in some doubt; see the notes after the results.", "structure": {"cell": {"a": 4.969, "c": 26.214}, "sites": [["Nb", "3a", 0, 0, 0], ["Nb", "6c", 0, 0, 0.1654], ["Nb", "6c", 0, 0, 0.3464], ["Nb", "6c", 0, 0, 0.4505], ["Co", "18h", 0.1626, 0.8374, 0.7452]], "relaxed_in": "r²SCAN", "starting_structure": "a calculated one from the Materials Project"}, "values": {"mean_charges_e": {"Nb": 0.64, "Co": -0.75}, "charges_of_unlike_sites_e": {"Nb1": 0.48, "Nb2": 0.68, "Nb3": 0.69, "Nb4": 0.63, "Co": {"from": -0.78, "to": -0.73}}, "mean_basin_volumes_Å3": {"Nb": 15.1, "Co": 13.5}}, "ground_state": {"method": "r²SCAN", "program": "our DFT code", "energy_above_hull_meV_per_atom": 41, "magnetic_order": "antiferromagnetic"}, "notes_on_the_results": {"notes": ["The remaining notes are on the crystal's structure and ground state.", "In its magnetic order, a distortion strains the crystal by up to 1.7% and shifts atoms by up to 0.01 Å, which is averaged out in the structure that is given."]}, "run_times": {"this_property": ["Our DFT code, r²SCAN single point with Bader charges (13 atoms, 500 k-points, spin-polarised): 1.8 min on 16 vCPUs (AMD EPYC)."]}}